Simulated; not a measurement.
{"formula": "AlTa3N4", "space_group": "Pm-3m", "property": "surface energy and work function", "of": {"face": "(1 0 0)", "terminations": ["AlTaN2, with Ta2N2 at 2.18 Å beneath it as cut", "Ta2N2, with AlTaN2 at 2.18 Å beneath it as cut"]}, "method": {"name": "r²SCAN on a slab", "program": "dft", "known_error": "In our r²SCAN tests, work functions were 0.2 eV too low on average and up to 0.7 (37 faces of 16 crystals), and five elements' mean surface energies within 21% of measurement; compounds' are untested."}, "notes": ["The surface stress is rough: in our test on one face of a metal, it went from 0.8 to 1.9 N/m with the mesh and the thickness.", "The cut breaks 21.1 Al–Ta (3.08 Å), 21.1 Ta–Ta (3.08 Å), 15.8 Ta–N (2.18 Å) and 5.3 Al–N (2.18 Å) bonds per nm², for the two new faces together.", "The slab's two sides differ, so its energy and stress are their means, and any pair of numbers is in the order of the terminations.", "The slab is bare and stoichiometric. A learned potential (PET-OMat) chose its cut and starting positions, from which r²SCAN relaxed it, with its middle held. A reconstruction may have been missed, and no other thickness was tried.", "The values leave out spin–orbit coupling."], "caution": "Some of these results are doubtful; see the notes after them.", "values": {"mean_surface_energy_J_per_m2": null, "work_function_eV": [3.1, 2.63], "mean_tensile_surface_stress_averaged_over_directions_N_per_m": 10.4, "outer_atoms_move_out_from_slab_middle_A": [{"Al": 0.47, "Ta": -0.07, "N": 0.34}, {"Ta": -0.13, "N": {"least": -0.15, "greatest": 0.36}}]}, "structure": {"cell": {"a": 4.356}, "sites": [["Al", "1a", 0, 0, 0], ["Ta", "3c", 0, 0.5, 0.5], ["N", "1b", 0.5, 0.5, 0.5], ["N", "3d", 0.5, 0, 0]], "relaxed_in": "r²SCAN", "starting_structure": "an ordered model of a disordered alloy, made by putting other elements into a structure from the Materials Project or the Crystallography Open Database and relaxing it with the learned potential PET-OMat", "slab": {"atoms": 24, "thickness_A": 13.1, "surface_cell": {"a": 4.36, "b": 4.36, "gamma": 90.0}}}, "ground_state": {"method": "r²SCAN", "program": "dft", "energy_above_hull_meV_per_atom": 570, "magnetic_order": "none"}, "notes_on_the_results": {"notes": ["Relaxed in a learned potential, the crystal would itself distort in this face's cell. That may have lowered the surface energy by up to 0.66 J/m², so it isn't given as a value. The slab's free planes may have distorted too, so its other values are less sure.", "The final run, on a finer mesh than the relaxation's, leaves forces of up to 0.12 eV/Å, so the moves are rough."]}, "run_times": {"this_property": ["The learned potential PET-OMat, first guess at the structure, which DFT may not use (8 atoms): 9 s on 4 vCPUs (AMD EPYC).", "The learned potential PET-OMat, screening and relaxations of candidate slabs, 3 runs (at most 112 atoms): from 53 s to 81 s (both of those: 1 face) on 16 vCPUs, summing to 3.2 min.", "r²SCAN relaxation in a fixed cell, 4 runs (cell with vacuum): from 20 s (24 atoms, 81 k-points, 9 steps) to 58 s (40 atoms, 36 k-points, 10 steps) on 16 vCPUs (AMD EPYC), summing to 2.6 min.", "r²SCAN single point, 4 runs (cell with vacuum): from 9 s (24 atoms, 169 k-points) to 40 s (40 atoms, 81 k-points) on 16 vCPUs (AMD EPYC), summing to 1.9 min.", "r²SCAN single point, 3 runs (8 atoms): from 17 s (2,535 k-points) to 39 s (2,574 k-points) on 4 vCPUs (AMD EPYC), summing to 92 s.", "Together these used 2.2 vCPU-hours.", "These runs were for 4 cuts of its faces together."]}}